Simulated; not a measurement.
{"formula": "Hf4MnNiP2", "space_group": "Pm", "property": "magnetic ground state among collinear orders", "method": {"name": "r²SCAN", "program": "dft", "known_error": "On metals of V to Ni other than oxides and halides in our tests, it told rightly whether a magnet has a net moment or is an antiferromagnet in 82 of 96, made strong magnets' net moments 14% too large on average, and gave moments to 13 of 22 that have no magnetic order. Its competing phases and elements may have used any of our builds. Put on one zero, their energies agreed within 0.13 meV per atom in nine of ten, but about one magnetic run in fifty ended in another state."}, "notes": ["The moments are spins alone, and a site's is that within a sphere whose radius is about 0.4 of its atom's shortest bond.", "A label such as Hf1 counts that element's sites, in the structure's order.", "The values with spin–orbit coupling rest on a further run, with no atom moved and the spins started along c. All the others leave it out.", "Plain r²SCAN's moments in the antiferromagnetic metals that we tested were about right where the measured ones are large, but 1 to 2 μB too high where those are about 2 μB or less. Plain r²SCAN also gives moments, small or large, to many metals that have no magnetic order."], "caution": "Some of these results are doubtful; see the notes after them.", "values": {"magnetic_order": "antiferromagnetic", "kind_of_order_is_decided_in_this_method": true, "net_moment_μB_per_formula_unit": 0.0, "site_moments_μB": {"Hf1": [0.1, -0.1], "Hf3": [0.11, -0.11], "Hf4": [0.14, -0.14], "Mn": [2.58, -2.58], "Ni": [0.11, -0.11]}, "with_spin_orbit": {"sizes_of_spin_moments_μB": {"Mn": 2.57}}, "without_it_on_the_same_k_points": {"sizes_of_spin_moments_μB": {"Mn": 2.57}}, "list_of_orders": [{"order": "the ground state's order (spins opposed in none of the Mn–Mn pairs at 3.59 Å, none at 5.22 Å and all at 7.47 Å)", "energy_meV_per_magnetic_atom": -28}, {"order": "parallel spins", "energy_meV_per_magnetic_atom": 0}, {"order": "spins opposed in none of the Mn–Mn pairs at 3.59 Å, all at 5.22 Å and none at 7.47 Å", "energy_meV_per_magnetic_atom": 55}, {"order": "spins opposed in none of the Mn–Mn pairs at 3.59 Å, all at 5.22 Å and all at 7.47 Å", "energy_meV_per_magnetic_atom": 65}, {"order": "spins opposed in all of the Mn–Mn pairs at 3.59 Å, none at 5.22 Å and none at 7.47 Å", "energy_meV_per_magnetic_atom": 147}]}, "structure": {"cell": {"a": 5.218, "b": 3.591, "c": 7.471, "beta": 109.52}, "sites": [["Hf", "1a", 0, 0, 0], ["Hf", "1a", 0.4927, 0, 0.4906], ["Hf", "1b", 0.0651, 0.5, 0.6403], ["Hf", "1b", 0.563, 0.5, 0.1433], ["Mn", "1a", 0.4183, 0, 0.8579], ["Ni", "1b", 0.1366, 0.5, 0.2816], ["P", "1a", 0.9229, 0, 0.3566], ["P", "1b", 0.6464, 0.5, 0.7767]], "relaxed_in": "r²SCAN", "starting_structure": "a calculated one from the Open Quantum Materials Database"}, "ground_state": {"method": "r²SCAN", "program": "dft", "energy_above_hull_meV_per_atom": 67}, "notes_on_the_results": {"notes": ["By their coarse meshes of k-points, the list's energies can be several meV off.", "Spins are parallel out to 7.18 Å, and opposed in all of the Mn–Mn pairs at 7.47 Å and in all at 7.55 Å. The spins form alternating (001) layers, 7.0 Å apart.", "This is the lowest state found from 15 collinear starts. The list's distances and energies, per Mn, are from rougher runs with fewer k-points, on the structure relaxed from parallel spins. With the two compared states relaxed and with the full k-points, this state lies 26 meV per Mn below parallel spins. The list leaves out further states, from +78 up."]}}